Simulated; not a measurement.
{"formula": "BaCuAl2", "space_group": "R-3m", "property": "Bader charges", "method": {"name": "r²SCAN, with Bader's analysis of the density", "program": "our DFT code", "known_error": "In our tests on over 100 crystals, our DFT code's and VASP's mean charges of an element differed by 0.01 e in the median, and by about 0.3 e at most, in perchlorates, where our DFT code's match a calculation with all the electrons."}, "notes": ["A Bader charge is not an oxidation state: in a salt it's usually smaller, and in an alloy it also counts how the atoms share the space.", "Our own script averages the atoms' charges, and gives any maximum of the density on a bond between two like atoms of a non-metal or metalloid to those atoms.", "Electrons between the atoms, as in an electride, count as an atom's unless the density has a maximum there."], "caution": "The crystal's structure or ground state is in some doubt; see the notes after the results.", "values": {"mean_charges_e": {"Ba": 1.1, "Cu": -1.92, "Al": 0.41}, "mean_basin_volumes_Å3": {"Ba": 31.7, "Cu": 27.9, "Al": 19.8}}, "structure": {"cell": {"a": 4.284, "c": 18.739}, "sites": [["Ba", "3a", 0, 0, 0], ["Cu", "3b", 0, 0, 0.5], ["Al", "6c", 0, 0, 0.1955]], "relaxed_in": "r²SCAN", "starting_structure": "a calculated one from the Alexandria database"}, "ground_state": {"method": "r²SCAN", "program": "our DFT code", "energy_above_hull_meV_per_atom": 70, "magnetic_order": "ferromagnetic", "kind_of_order_is_decided_in_this_method": false}, "notes_on_the_results": {"notes": ["The remaining notes are on the crystal's structure and ground state.", "The crystal lies 70 meV per atom above another structure of this formula, one built by analogy with a form of MgCuAl₂, in space group Cmcm.", "DFT often gives a metal weak moments that the real one lacks, so this one's may not be real."]}, "run_times": {"this_property": ["Our DFT code, r²SCAN single point with Bader charges (4 atoms, 2,560 k-points, spin-polarised): 36 s on 16 vCPUs (Intel Xeon)."]}}